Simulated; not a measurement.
{"material": "amorphous SiO₂/largely crystalline HfO₂ with an oxide layer of 50% Al and 50% Mg, at 3.6×10¹⁴ cations/cm²", "family": "thinner and thicker dipole layers between amorphous silica and largely crystalline hafnia", "design": {"dopant": "Mg", "codopant": "Al", "share": 50, "cations": 4}, "added_cations_1e14_per_cm2": {"Al": 1.81, "Mg": 1.81}, "method": "Learned potentials made this structure. NEP89 quenched the two films, and PET-MAD relaxed them, and then, with every mass set to 25 u, melted the middle of the stack at 5000 K, held it at 3200 K for 4.5 ps, cooled it to 1400 K in 9 ps and then to 100 K, and relaxed it. r²SCAN at 500 eV (PAW, Γ point, dipole correction) then relaxed it for up to 12 steps, towards 0.12 eV/Å. Atoms tagged 0 stayed where the potentials put them, and those tagged 2 moved as one body. The undoped stacks' and crystalline oxides' values were calculated beforehand in the DFT code, with the same PAW files. A threshold shift is the vacuum step of a blank, which is the same stack with a layer of HfO₂, less this stack's. The blank's layer has as many cations as this one. What HSE06 adds to the blank is taken from a blank with eight. No cell was tested for whether bonds still join the silica to the hafnia.", "check_against_measurements": "At this dose the method failed its check. With La, Al and Y, mean shifts from the blank were 0.165 V off, where predicting no shift gives 0.166, though the three came out in the measured order. From the stack with no layer, which wasn't the check's zero, they were 0.05 V off. The measured values were interpolated or scaled from other doses, and the other elements and quantities are unchecked at this one. Measured with Al alone, in other stacks: +40 mV for each 10¹⁴/cm² (Suarez-Segovia et al., IEEE Electron Device Letters), and +0.12 V for 0.56 nm of its oxide (Zheng et al., IEEE Transactions on Electron Devices, 2022). Measured with Mg alone, in other stacks: −0.2 V (Ritzenthaler et al., ICICDT 2015) and −0.5 V (Sato et al., VLSI Symposium 2008), both at unknown doses.", "limits": "There is no silicon channel, gate metal or fixed charge, and the layer was put at the interface by hand. The potentials have no explicit long-range electrostatics. PET-MAD's energies favour large dipoles more than r²SCAN's do, so it probably exaggerates differences between layers. The slab's free faces can set its gap. The melt's height is fixed by an assumed volume for each oxide, which the added thickness mostly repeats.", "note": "This is one small glass. Its step scatters from glass to glass by 0.6 to 1.2 V, depending on the layer, so only the mean of many is a prediction. A state's shares are as the DFT code divides it among the atoms, and another division would give other shares.", "zero_of_the_shifts": "The blank only adds HfO₂ to HfO₂, which should shift nothing, yet its vacuum step lies 0.21 ± 0.05 V from that of the stack with no layer, for an unknown cause. So the zero of these shifts is unsure by about that much, and those from the blank were mostly more negative than the measured ones. This layer's mean shift is negative from the blank and positive from the stack with no layer, so the calculation doesn't show which way it moves a threshold.", "threshold_shift_of_all_cells_V": {"mean": -0.054, "standard_error": 0.075, "cells": 126, "mean_from_the_stack_with_no_layer": 0.156}, "r2SCAN": {"vacuum_step_hafnia_less_silica_eV": -1.782, "slab_gap_eV": 3.566, "highest_filled_state_shares": {"Si": 0.01, "O": 0.94, "Hf": 0.01, "Mg": 0.0, "Al": 0.03}, "lowest_empty_state_shares": {"Si": 0.0, "O": 0.39, "Hf": 0.61, "Mg": 0.0, "Al": 0.0}, "threshold_shift_V": 0.522, "largest_force_left_eV_per_angstrom": 0.09, "dopants": {"Al": {"effective_coordination_number": 3.89, "oxygen_bond_angstrom": 1.78, "share_of_its_oxygens_on_Si": 0.57, "share_of_its_oxygens_on_Hf": 0.43}, "Mg": {"effective_coordination_number": 4.35, "oxygen_bond_angstrom": 2.041, "share_of_its_oxygens_on_Si": 0.67, "share_of_its_oxygens_on_Hf": 0.56}}, "Si_O_Si_bridges": 41, "oxygens_on_one_Si": 15, "O_O_bonds": 0}, "structure_from_the_learned_potentials": {"cell_angstrom": [10.5, 10.5, 27.0], "elements": "Si O Si O O O O O O Si O O O O Si Si O Si O Si O O O O Si O Si Si O O Si O O Si Si Si O O O Si O Si O O O Si Si Si Si O O O O O O O O O O O Si Si O O Si O O Si O O O O O O O Hf Hf O O Hf O O O Hf O O Hf O Hf O O Hf O Hf O O Hf Hf O O Hf O O Hf O O O O Hf Hf Hf O O O O O Hf O Hf O O O O O O O O Hf Hf O O O Hf Hf Hf O O O O O O Hf Hf O O O Mg Al O Al O Mg O", "tags": "000101000011010100011110011110011111011001010010000110010001110111100011112121111121212121212111112212112121222211122122222112111221221212221222111111111", "positions_angstrom": [[9.522, 5.212, 6.265], [1.116, 10.161, 7.475], [8.882, 2.516, 6.258], [0.758, 1.88, 11.192], [2.77, 6.05, 5.432], [7.225, 3.578, 12.396], [8.828, 3.955, 5.481], [6.67, 3.954, 8.831], [2.35, 8.626, 5.55], [1.227, 9.735, 5.886], [10.19, 6.708, 16.282], [10.381, 4.785, 12.242], [7.623, 1.512, 5.991], [3.983, 8.126, 10.021], [9.323, 7.994, 6.205], [3.382, 4.527, 9.039], [2.025, 3.406, 5.17], [4.542, 7.228, 8.716], [2.175, 1.933, 7.221], [2.006, 0.704, 11.128], [8.753, 1.241, 10.309], [2.653, 0.756, 9.623], [4.511, 4.522, 14.865], [5.944, 7.46, 7.897], [6.15, 8.318, 6.517], [1.889, 9.586, 11.279], [8.713, 8.058, 11.448], [10.44, 8.129, 9.18], [5.446, 10.256, 15.159], [8.635, 5.38, 7.632], [1.447, 2.0, 5.763], [7.874, 9.237, 10.606], [5.985, 2.021, 10.758], [6.918, 0.454, 14.723], [10.014, 2.266, 10.09], [3.894, 4.0, 13.487], [1.71, 0.561, 5.043], [4.206, 3.153, 9.298], [3.238, 9.785, 16.701], [3.375, 7.465, 6.001], [9.518, 6.581, 5.422], [6.222, 2.348, 12.337], [7.717, 8.217, 6.097], [4.49, 5.712, 9.225], [3.365, 7.484, 7.626], [2.111, 4.739, 6.146], [2.446, 8.194, 10.62], [8.258, 4.146, 8.608], [6.875, 0.624, 7.157], [3.033, 4.495, 7.442], [9.944, 7.774, 7.711], [4.788, 2.655, 13.133], [0.346, 1.75, 8.82], [5.924, 9.937, 6.609], [8.842, 2.826, 7.856], [10.11, 9.688, 9.495], [4.935, 7.755, 5.546], [0.576, 4.932, 6.645], [10.242, 9.147, 5.516], [1.499, 7.846, 9.355], [8.611, 10.298, 9.58], [5.726, 2.66, 9.283], [5.98, 1.523, 8.149], [9.629, 7.296, 10.308], [4.746, 10.464, 16.744], [9.236, 3.777, 9.978], [7.869, 6.843, 12.08], [1.67, 0.915, 8.373], [10.326, 1.927, 5.886], [8.086, 10.448, 8.002], [2.17, 4.686, 10.098], [2.027, 7.212, 11.856], [7.043, 1.583, 15.883], [6.631, 1.042, 13.207], [1.506, 4.74, 21.953], [8.713, 5.258, 16.489], [8.511, 6.185, 20.423], [8.49, 5.061, 14.576], [1.596, 1.565, 18.09], [10.086, 2.399, 17.736], [6.704, 6.146, 16.488], [5.096, 0.92, 18.249], [6.754, 2.35, 19.947], [3.44, 2.523, 17.749], [1.499, 2.297, 21.89], [10.143, 1.077, 16.363], [3.255, 3.593, 21.529], [1.542, 6.544, 18.22], [6.756, 3.6, 21.533], [8.269, 3.611, 17.549], [5.009, 9.991, 21.949], [10.093, 7.892, 17.89], [10.253, 7.592, 19.932], [3.136, 7.979, 17.835], [1.446, 6.04, 14.229], [8.476, 1.218, 18.392], [6.838, 2.23, 17.737], [1.257, 10.498, 16.195], [6.759, 10.319, 20.136], [8.512, 9.997, 21.947], [1.475, 5.605, 16.161], [3.259, 5.064, 20.137], [2.136, 1.222, 14.924], [6.805, 7.696, 17.846], [10.256, 10.319, 20.126], [8.553, 6.364, 18.335], [3.254, 2.342, 19.941], [5.343, 9.03, 17.466], [5.009, 0.934, 20.427], [10.259, 8.846, 21.515], [1.507, 0.931, 20.415], [10.248, 2.346, 19.936], [8.397, 8.837, 17.592], [9.708, 8.694, 12.596], [5.28, 3.646, 17.767], [8.507, 2.304, 21.899], [5.009, 6.182, 20.426], [2.265, 3.508, 13.452], [3.26, 8.845, 21.52], [6.769, 7.598, 19.941], [3.263, 7.591, 19.937], [3.261, 10.315, 20.129], [5.003, 4.743, 21.957], [3.849, 5.084, 12.341], [1.218, 9.049, 17.752], [1.508, 7.549, 21.885], [0.081, 4.138, 16.68], [8.513, 5.042, 12.663], [4.79, 5.291, 16.656], [8.519, 7.554, 21.898], [6.758, 5.07, 20.144], [10.341, 1.088, 13.441], [8.507, 0.938, 20.421], [1.508, 6.177, 20.419], [1.824, 5.185, 12.055], [5.002, 2.3, 21.903], [3.293, 6.764, 16.281], [5.014, 7.55, 21.896], [8.508, 4.748, 21.954], [10.258, 5.064, 20.133], [4.885, 6.575, 18.34], [6.764, 8.847, 21.525], [10.254, 3.594, 21.525], [1.51, 9.991, 21.94], [0.536, 9.233, 14.813], [4.222, 1.54, 16.206], [3.977, 1.08, 14.217], [9.708, 10.042, 13.853], [2.755, 1.103, 12.473], [1.381, 1.871, 13.468], [2.858, 4.234, 16.989], [0.912, 7.796, 13.501], [8.135, 9.956, 14.587]]}, "structure_after_r2SCAN": {"cell_angstrom": [10.5, 10.5, 27.0], "elements": "Si O Si O O O O O O Si O O O O Si Si O Si O Si O O O O Si O Si Si O O Si O O Si Si Si O O O Si O Si O O O Si Si Si Si O O O O O O O O O O O Si Si O O Si O O Si O O O O O O O Hf Hf O O Hf O O O Hf O O Hf O Hf O O Hf O Hf O O Hf Hf O O Hf O O Hf O O O O Hf Hf Hf O O O O O Hf O Hf O O O O O O O O Hf Hf O O O Hf Hf Hf O O O O O O Hf Hf O O O Mg Al O Al O Mg O", "tags": "000101000011010100011110011110011111011001010010000110010001110111100011112121111121212121212111112212112121222211122122222112111221221212221222111111111", "positions_angstrom": [[9.522, 5.212, 6.265], [1.116, 10.161, 7.475], [8.882, 2.516, 6.258], [0.814, 1.937, 11.151], [2.77, 6.05, 5.432], [7.286, 3.674, 12.25], [8.828, 3.955, 5.481], [6.67, 3.954, 8.831], [2.35, 8.626, 5.55], [1.227, 9.735, 5.886], [10.332, 6.883, 16.107], [10.5, 4.753, 12.209], [7.623, 1.512, 5.991], [4.022, 8.176, 9.992], [9.323, 7.994, 6.205], [3.386, 4.535, 9.029], [2.025, 3.406, 5.17], [4.542, 7.228, 8.716], [2.175, 1.933, 7.221], [2.055, 0.77, 11.096], [8.784, 1.276, 10.309], [2.688, 0.768, 9.59], [4.694, 4.692, 14.705], [5.944, 7.46, 7.897], [6.15, 8.318, 6.517], [1.947, 9.652, 11.291], [8.778, 8.135, 11.451], [10.461, 8.174, 9.162], [5.578, 10.396, 15.044], [8.635, 5.38, 7.632], [1.447, 2.0, 5.763], [7.9, 9.276, 10.61], [6.022, 2.012, 10.712], [7.06, 0.569, 14.627], [10.043, 2.3, 10.077], [4.04, 4.102, 13.372], [1.71, 0.561, 5.043], [4.205, 3.16, 9.3], [3.39, 9.982, 16.59], [3.375, 7.465, 6.001], [9.518, 6.581, 5.422], [6.326, 2.415, 12.247], [7.717, 8.217, 6.097], [4.491, 5.72, 9.23], [3.365, 7.484, 7.626], [2.111, 4.739, 6.146], [2.488, 8.274, 10.577], [8.258, 4.146, 8.608], [6.875, 0.624, 7.157], [3.033, 4.495, 7.442], [9.944, 7.774, 7.711], [4.909, 2.732, 13.059], [0.348, 1.754, 8.805], [5.924, 9.937, 6.609], [8.842, 2.826, 7.856], [10.126, 9.729, 9.483], [4.935, 7.755, 5.546], [0.576, 4.932, 6.645], [10.242, 9.147, 5.516], [1.529, 7.941, 9.324], [8.625, 10.334, 9.574], [5.723, 2.668, 9.26], [5.98, 1.523, 8.149], [9.678, 7.347, 10.313], [4.899, 10.657, 16.625], [9.257, 3.809, 9.966], [7.972, 6.915, 12.117], [1.67, 0.915, 8.373], [10.326, 1.927, 5.886], [8.086, 10.448, 8.002], [2.164, 4.714, 10.063], [2.09, 7.278, 11.793], [7.182, 1.719, 15.761], [6.814, 1.141, 13.107], [1.671, 4.962, 21.792], [8.858, 5.441, 16.316], [8.676, 6.407, 20.262], [8.603, 5.066, 14.446], [1.749, 1.756, 17.943], [10.234, 2.606, 17.587], [6.864, 6.356, 16.316], [5.255, 1.121, 18.102], [6.92, 2.572, 19.786], [3.596, 2.722, 17.59], [1.665, 2.519, 21.729], [10.281, 1.274, 16.233], [3.42, 3.815, 21.368], [1.698, 6.724, 18.061], [6.921, 3.822, 21.372], [8.413, 3.807, 17.376], [5.174, 10.213, 21.788], [10.246, 8.067, 17.718], [10.418, 7.814, 19.771], [3.31, 8.169, 17.678], [1.58, 6.17, 14.11], [8.629, 1.431, 18.241], [6.995, 2.434, 17.59], [1.385, 10.678, 16.112], [6.924, 10.542, 19.975], [8.677, 10.219, 21.786], [1.629, 5.771, 16.046], [3.424, 5.286, 19.976], [2.274, 1.368, 14.84], [6.972, 7.892, 17.685], [10.421, 10.541, 19.965], [8.706, 6.564, 18.175], [3.419, 2.564, 19.781], [5.494, 9.224, 17.35], [5.174, 1.156, 20.266], [10.424, 9.068, 21.354], [1.672, 1.153, 20.254], [10.413, 2.568, 19.775], [8.56, 9.026, 17.43], [9.802, 8.814, 12.546], [5.428, 3.844, 17.596], [8.672, 2.526, 21.738], [5.174, 6.404, 20.265], [2.409, 3.619, 13.412], [3.426, 9.067, 21.359], [6.934, 7.82, 19.78], [3.428, 7.813, 19.776], [3.426, 10.538, 19.968], [5.168, 4.965, 21.796], [3.956, 5.138, 12.185], [1.375, 9.226, 17.644], [1.674, 7.771, 21.724], [0.232, 4.329, 16.545], [8.626, 5.076, 12.539], [4.959, 5.491, 16.485], [8.684, 7.776, 21.737], [6.923, 5.292, 19.983], [10.451, 1.215, 13.407], [8.672, 1.16, 20.26], [1.673, 6.399, 20.258], [1.912, 5.267, 12.017], [5.167, 2.522, 21.742], [3.454, 6.957, 16.124], [5.179, 7.772, 21.735], [8.674, 4.97, 21.793], [10.423, 5.286, 19.972], [5.05, 6.767, 18.177], [6.929, 9.069, 21.364], [10.42, 3.816, 21.364], [1.675, 10.213, 21.779], [0.667, 9.379, 14.746], [4.376, 1.721, 16.062], [4.086, 1.179, 14.109], [9.825, 10.164, 13.794], [2.844, 1.216, 12.4], [1.484, 2.007, 13.404], [3.018, 4.418, 16.821], [1.017, 7.935, 13.42], [8.258, 10.044, 14.532]]}, "run_times": ["melt and quench of 2 cells with the learned potential PET-MAD, 64 runs (153 atoms): 1,910 to 5,342 s each on 4 vCPUs (AMD EPYC, Intel Xeon).", "r²SCAN relaxation, 128 runs (153 atoms): 105 to 599 s each on 16 vCPUs (AMD EPYC, Intel Xeon).", "HSE06 single point, 3 runs (153 atoms): 315 to 392 s each on 16 vCPUs (AMD EPYC)."]}